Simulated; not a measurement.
{"formula": "KF", "space_group": "Fm-3m", "property": "the optical frequencies, with the atoms that move in each", "method": {"name": "lattice dynamics at Γ, starting from the crystal as relaxed in r²SCAN", "program": "our DFT code", "run_in": "r²SCAN", "as_run": ["Our DFT code calculated the vibrations at Γ by perturbation theory in r²SCAN, for the relaxed crystal."], "in_general": "The harmonic frequencies at the zone centre of the primitive cell are calculated in the ground state's own method and magnetic order, for a metal or an insulator. They leave out the longitudinal shift, anharmonicity and the rest of the zone, so they can't show that a crystal is stable. Against 15 or more crystals' measurements, r²SCAN's and HSE06's highest frequency was typically 2 or 3% off, more if soft. Our DFT code gives the force constants, or VASP the forces on displaced atoms, from which our own scripts take them. The scripts impose the crystal's symmetry and the acoustic sum rule, and find the modes."}, "notes": ["Our DFT code calculated the vibrations at Γ by perturbation theory in r²SCAN, for the relaxed crystal."], "structure": {"cell": {"a": 5.318}, "sites": [["K", "4a", 0, 0, 0], ["F", "4b", 0.5, 0.5, 0.5]], "relaxed_in": "r²SCAN", "starting_structure": "a measured one from the Crystallography Open Database"}, "values": {"lowest_optical_vibration_at_Γ_in_cm⁻¹": 193, "highest_vibration_at_Γ_without_the_longitudinal_shift_in_cm⁻¹": 193}, "notes_on_the_results": {"notes": ["Optical vibrations at Γ in cm⁻¹: 193 (×3). Its kinetic energy is 67% F and 33% K. In a polar crystal these are the transverse frequencies.", "Each element's frequency in cm⁻¹, if one of its atoms moved in every primitive cell, all in step, with the other atoms held, as a root mean square over sites and directions: K 111 and F 159. That leaves out the forces between an atom and its own copies, the nearest 3.8 Å away, so an atom that moved alone could be far faster. The root mean square of all the frequencies at Γ, with the three acoustic ones as zero, is 137 cm⁻¹."]}, "run_times": {"this_calculation": ["Our DFT code, r²SCAN DFPT Γ-point phonons with their ground state (2 atoms, 6×6×6 k-mesh): 3 s on 4 vCPUs (Intel Xeon)."]}}